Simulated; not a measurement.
{"formula": "Hf6RuSb2", "space_group": "P-62m", "property": "orbital make-up of the electronic states", "method": {"name": "r²SCAN, with Löwdin's projections of the states", "program": "our DFT code", "known_error": "In our tests on 61 crystals, our DFT code and VASP agreed within 0.05 eV on a centre and 1 point on a share nine times in ten, but another choice of orbitals often changes a share by 10 to 60% of itself, and typically moves a centre by 0.1 eV, or by 0.3 for an early metal's d and 0.7 for a metal's p."}, "notes": ["Our DFT code projects the states on free atoms' orbitals, made orthogonal by Löwdin's method, and our own script averages over energy, so counts and shares are approximate.", "A shell's centre is the mean energy of the middle 80% of its filled states, over all its element's atoms, and its marks are the means around their 10% and 90% points. Its count includes its share of the bonds, so a formally empty shell has one too.", "Energies are from the Fermi level, and states are counted down to −12 eV, or −17 for Hf 5d, Sb 5s and Sb 5p. A shell may have gaps between its marks, so its centre is a mean and needn't be a level. Weight in a distant band can pull a mark far out, and the centre too.", "Densities of states are of both spins, and are converged to about 5%, except beside narrow peaks and in dips. Those at the Fermi level are averaged over about 0.1 eV, so beside a steep edge they take in its tail.", "The rest of the states lies in shells that aren't named, such as most elements' outer s, or in no orbital, as between the atoms. Most metals' empty p shells aren't projected on, so their neighbours' counts and shares take in part of that weight.", "These states are calculated without spin–orbit coupling, which would split Hf 5d and Sb 5p."], "values": {"filled_shells": {"Hf 5d": {"electrons_per_atom": 3.1, "centre_eV": -2.01, "lower_mark_eV": -5.2, "upper_mark_eV": -0.3}, "Ru 4d": {"electrons_per_atom": 7.3, "centre_eV": -2.73, "lower_mark_eV": -3.7, "upper_mark_eV": -1.0}, "Sb 5s": {"electrons_per_atom": 1.4, "centre_eV": -10.55, "lower_mark_eV": -11.4, "upper_mark_eV": -7.3}, "Sb 5p": {"electrons_per_atom": 3.6, "centre_eV": -3.94, "lower_mark_eV": -5.8, "upper_mark_eV": -1.5}}, "states_at_the_fermi_level_per_eV_per_atom": 0.64, "mean_states_per_eV_per_atom_in_ranges_from_the_fermi_level": {"−1.5 to 0 eV": 0.87, "−0.3 to 0 eV": 0.82, "0 to 0.3 eV": 0.56, "0 to 1.5 eV": 0.57}, "shares_at_the_fermi_level_percent": {"Hf 5d": 78, "Ru 4d": 10, "Sb 5p": 2, "the rest": 10}, "states_at_the_fermi_level_per_eV_per_atom_of_its_element": {"Hf 5d": 0.75, "Ru 4d": 0.58, "Sb 5s": 0.007, "Sb 5p": 0.056}}, "structure": {"cell": {"a": 7.797, "c": 3.585}, "sites": [["Hf", "3f", 0.3993, 0, 0], ["Hf", "3g", 0.7515, 0, 0.5], ["Ru", "1a", 0, 0, 0], ["Sb", "2d", "1/3", "2/3", 0.5]], "relaxed_in": "r²SCAN", "starting_structure": "a calculated one, made by putting other elements into a structure from the Materials Project or the Crystallography Open Database and relaxing it with the learned potential PET-OMat"}, "ground_state": {"method": "r²SCAN", "program": "our DFT code", "energy_above_hull_meV_per_atom": 15, "magnetic_order": "none"}, "notes_on_the_results": {"notes": ["Within 1.5 eV of the Fermi level the density of states, per eV and atom and averaged over about 0.1 eV, is highest (1.16) at −1.20 eV. It stays above half of that from −1.73 to +0.08 eV, which reaches beyond those 1.5 eV. Within 1.5 eV of the Fermi level it is lowest (0.49) at +1.00 eV."]}, "run_times": {"this_property": ["Our DFT code, r²SCAN single point with density of states (9 atoms, 360 k-points, 1,800-point k-mesh for the density of states): 41 s on 16 vCPUs (AMD EPYC)."]}}